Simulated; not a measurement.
{"formula": "Ra3In2O5Cl2", "space_group": "I4/mmm", "property": "lattice thermal conductivity", "of": {"temperature_K": 600}, "method": {"name": "the phonons' Boltzmann equation with three-phonon, four-phonon and isotope scattering, and wave-like tunnelling between branches, on forces from r²SCAN", "program": "The DFT code, phono3py 4.13 and FourPhonon 1.3, with our own scripts for the force constants", "known_error": "In our tests near 300 K, some in PBEsol, crystals that were too anharmonic for this method or had imaginary modes came out at 0.3 to 4 times the measured value."}, "notes": ["The crystal is taken as perfectly ordered, and any mixing of its elements on one kind of site, as in a solid solution, would usually lower the conductivity, and greatly if their masses differ widely.", "An element's sites are numbered in the order in which the structure lists them.", "Ra is taken as one isotope, and the defects that radioactive decay leaves in a real crystal, which lower its conductivity, are left out.", "Wavevectors q are in the reciprocal axes of the conventional cell.", "The vibrations are calculated without spin–orbit coupling, which can shift them with such heavy atoms.", "The remaining notes are on the crystal's structure and ground state.", "Nearly all the compounds of Ra from which the hull is built are copies of like elements' compounds, so a missing competing phase is likelier than usual.", "The gap of an oxide of Zn, Cd, In or tetravalent Sn in r²SCAN is often half the real one."], "caution": "Some of these results are doubtful; see the notes after them.", "structure": {"cell": {"a": 4.305, "c": 25.809}, "sites": [["Ra", "2a", 0, 0, 0], ["Ra", "4e", 0, 0, 0.1603], ["In", "4e", 0, 0, 0.4197], ["O", "2b", 0, 0, 0.5], ["O", "8g", 0, 0.5, 0.0913], ["Cl", "4e", 0, 0, 0.2954]], "relaxed_in": "r²SCAN", "starting_structure": "a guess, made by putting other elements into another crystal's structure, with its cell estimated from like compounds, by learned potentials and a fit to DFT's volumes"}, "values": {"conductivity_W_per_m_K": null}, "ground_state": {"method": "r²SCAN", "program": "dft", "energy_above_hull_meV_per_atom": 0, "magnetic_order": "none"}, "notes_on_the_results": {"notes": ["The conductivity isn't settled, since at 600 K the calculated widths of its phonons are on average 10.1% of their frequencies, and we trust this perturbation theory only up to 8%. Without four-phonon scattering, whose calculated rates are unsure once they are so high, the mean width would be 6.3%. The fitted force constants give no imaginary phonon.", "The solution itself came to 1.20 W/(m K), as a mean over directions. That and the figures below may be far off, and count as no values. In our tests, crystals that were too anharmonic mostly came out at 0.4 to 0.9 times their measured conductivities, but CuI at 4 times. The force constants were fitted to the forces in 76 randomly displaced supercells, with Born charges found by perturbation theory with r²SCAN.", "By direction, the solution came to 1.49 W/(m K) in the plane of a and b, and 0.62 along c.", "The heat capacity is 2.02 MJ/(m³ K). In displacements as large as classical thermal motion's, the cubic forces are 25% of the harmonic ones. The strongest bonds set that figure, which says little of a loosely held atom. Over all the modes, most of which carry little heat, the phonons' widths are on average 10.1% of their frequencies, and would be 6.3% without four-phonon scattering. Four-phonon collisions make 20% of the scattering of those that carry the heat.", "Half of the heat is carried by phonons below 41 cm⁻¹, and nine tenths below 329, in a spectrum that reaches 711 and whose widest gap runs from 588 to 676. Half is carried by free paths of over 8.4 nm, in modes that hold 1.2% of the heat capacity. Half is carried by phonons that are faster than 1.9 km/s, and half by those that live longer than 4.6 ps. These medians follow whichever modes still carry the heat, so more scattering can raise them. Those figures are of the mean over directions. In the worst one, half of the heat is carried by modes that hold 0.04% of the heat capacity, and the carriers' velocities have a median component that way of 1.8 km/s, and their lifetimes a median of 19 ps. In the best, those are 1.1%, 1.8 km/s and 3.4 ps.", "By frequency, in steps of 50 cm⁻¹ from zero, the shares of the heat are 57, 14, 5, 6, 4, 2, 3, 3 and 3%, with 3% above 450. By branch, counted from the lowest at each wavevector, the first 6 carry 20, 23, 13, 4, 2 and 2%, and the other 30 together 36%.", "These are the 8 modes with the largest shares of the heat on this mesh of 726 wavevectors, each with its number of equivalent wavevectors, its frequency, speed and lifetime, and their joint share: branch 2 at q = (1/11, 0, 1/3), ×8, 22 cm⁻¹, 2.7 km/s, 15 ps, 3.9%; branch 3 at q = (1/11, 0, 1/3), ×8, 30 cm⁻¹, 3.4 km/s, 7.9 ps, 3.3%; branch 3 at q = (1/11, 0, 0), ×4, 28 cm⁻¹, 3.9 km/s, 9.4 ps, 3.2%; branch 1 at q = (1/11, 0, 0), ×4, 13 cm⁻¹, 1.9 km/s, 39 ps, 3.2%; branch 2 at q = (1/11, 0, 0), ×4, 21 cm⁻¹, 2.8 km/s, 16 ps, 3.0%; branch 2 at q = (0, 0, 1/3), ×2, 8 cm⁻¹, 1.8 km/s, 140 ps, 2.5%; branch 1 at q = (0, 0, 1/3), ×2, 8 cm⁻¹, 1.8 km/s, 140 ps, 2.5%; branch 1 at q = (1/11, 0, 1/3), ×8, 16 cm⁻¹, 1.8 km/s, 18 ps, 2.0%. The modes nearest Γ also stand for the longer waves that the mesh misses, so their shares, and those of the lowest frequencies, depend on the mesh. The four-phonon rates are sampled at random, so the lifetime and share of a mode that is scattered mostly that way can be far off.", "It would be 22% higher without four-phonon scattering, the same with one isotope of each element, and the same by relaxation times. Tunnelling between modes gives 25% of it, or 0.30 W/(m K), which is left out of the shares of the heat above. Our own correction for the longest sound waves, which phono3py's mesh samples poorly, gives 8% of the conductivity. In grains of 100 nm, whose walls scatter every phonon, it is 1.05 W/(m K), or 88% as much. That includes 0.30 W/(m K) of tunnelling, which was calculated again with the walls' scattering added to the modes' widths. Of the heat in those grains, tunnelling aside, half is carried below 52 cm⁻¹ and nine tenths below 358, and the lowest three branches carry 48%. With tunnelling, the conductivity within such a grain is 1.34 W/(m K) along a, 1.34 along b and 0.48 along c. Tunnelling isn't calculated again for the mean values without four-phonon scattering and with one isotope of each element, but is held at 0.30 W/(m K).", "By the fitted force constants, the lowest optical mode at Γ is 43 cm⁻¹, moving the atoms mostly perpendicular to c, with 74% of its kinetic energy on Ra (74% on Ra2) and 14% on In; and the lowest mode of the waves that double the cell, at the zone-boundary point q = (0, 0, 1), is 18 cm⁻¹, moving the atoms mostly perpendicular to c, with 66% of its kinetic energy on Ra (37% on Ra2 and 28% on Ra1) and 23% on In. Under 40 cm⁻¹ the fit can be off by tens of cm⁻¹, and can hide a weak instability. A mode can be low because its atoms are heavy, so these shares needn't show which atom is held most loosely.", "At 600 K its phonons are strongly damped. Heat then also shifts their frequencies, which is left out, and can change the value by a third or more.", "A separate calculation of its harmonic spectrum, by frozen waves, found no imaginary mode at its own wavevectors."]}, "run_times": {"this_property": ["Drawing of randomly displaced supercells: 2 s on 4 vCPUs (AMD EPYC).", "r²SCAN single point, 80 runs: from 13 s (36 atoms, 12 k-points) to 1.9 min (60 atoms, 18 k-points) on 16 vCPUs, summing to 58 min.", "r²SCAN DFPT permittivity and Born charges with their ground state (12 atoms, 100 k-points, 320-point k-mesh for the field's response in a reduced basis): 6.3 min on 16 vCPUs (Intel Xeon).", "phono3py and FourPhonon, phonon Boltzmann transport with three-phonon scattering and randomly sampled four-phonon processes, after a fit of force constants to given forces (12 atoms, 726 three-phonon q-points): 3.9 min on 16 vCPUs (Intel Xeon).", "Together these used 18 vCPU-hours."]}}